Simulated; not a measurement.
{"formula": "PbMnCr2O8", "space_group": "C2/m", "property": "Bader charges", "method": {"name": "r²SCAN+U (U = 1.7 eV on Mn and 1 eV on Cr), with Bader's analysis of the density", "program": "our DFT code", "known_error": "In our tests on over 100 crystals, our DFT code's and VASP's mean charges of an element differed by 0.01 e in the median, and by about 0.3 e at most, in perchlorates, where our DFT code's match a calculation with all the electrons."}, "notes": ["Sites are numbered by element in the order of the structure's list, and are given only where an element's atoms differ by 0.05 e or more.", "A Bader charge is not an oxidation state: in a salt it's usually smaller, and in an alloy it also counts how the atoms share the space.", "Our own script averages the atoms' charges, and gives any maximum of the density on a bond between two like atoms of a non-metal or metalloid to those atoms.", "The values leave out spin–orbit coupling.", "The remaining notes are on the crystal's structure and ground state.", "In our tests on oxides, the gap in r²SCAN with a U missed measured ones by 0.5 eV on average, and was about as often too wide as too narrow.", "r²SCAN+U can choose the wrong magnetic order, or give one to a crystal that really has none."], "values": {"mean_charges_e": {"Pb": 1.58, "Mn": 1.7, "Cr": 2.19, "O": -0.96}, "charges_of_unlike_sites_e": {"O1": -0.89, "O2": -0.9, "O3": -1.02}, "mean_basin_volumes_Å3": {"Pb": 21.5, "Mn": 9.2, "Cr": 7.3, "O": 16.1}}, "structure": {"cell": {"a": 8.597, "b": 5.638, "c": 7.299, "beta": 92.15}, "sites": [["Pb", "2a", 0, 0, 0], ["Mn", "2c", 0, 0, 0.5], ["Cr", "4i", 0.3677, 0, 0.7276], ["O", "4i", 0.2372, 0, 0.5617], ["O", "4i", 0.2875, 0, 0.9262], ["O", "8j", 0.0239, 0.2551, 0.287]], "relaxed_in": "r²SCAN+U (U = 1.7 eV on Mn and 1 eV on Cr)", "starting_structure": "a calculated one from the Alexandria database"}, "ground_state": {"method": "r²SCAN+U", "program": "our DFT code", "energy_above_hull_meV_per_atom": 44, "magnetic_order": "antiferromagnetic"}, "run_times": {"this_property": ["Our DFT code, r²SCAN+U single point with Bader charges (24 atoms, 120 k-points, spin-polarised): 25 s on 16 vCPUs (AMD EPYC)."]}}